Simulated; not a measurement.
{"formula": "Gd2(C3H2O6)3·6H2O", "space_group": "R32", "property": "magnetic ordering temperature, exchange couplings and magnons", "method": {"name": "r²SCAN+rVV10 fit to collinear orders' energies, with a classical Monte Carlo", "program": "The DFT code and UppASD 6.0.2", "known_error": "Our tests had too few crystals with such spins to give its error."}, "notes": ["These values belong to the calculated collinear order, which may well not be the real one, and another order would have others.", "The couplings are from the energies of collinear orders, with the relaxed crystal held. 10 runs were made, in cells of up to 106 atoms. The k-meshes have 12 to 27 points.", "The remaining notes are on the crystal's structure and ground state.", "The gap in r²SCAN+rVV10 is typically 20 to 30% too narrow, by our tests.", "r²SCAN+rVV10 can choose the wrong magnetic order, or give one to a crystal that really has none."], "caution": "The crystal's structure or ground state is in some doubt; see the notes after the results.", "values": {"curie_temperature_K": null}, "structure": {"cell": {"a": 9.603, "c": 20.414}, "sites": [["Gd", "6c", 0, 0, 0.2322], ["H", "18f", 0.0282, 0.835, 0.6447], ["H", "18f", 0.0707, 0.5646, 0.7907], ["H", "18f", 0.0868, 0.8424, 0.8704], ["C", "9d", 0.4648, 0, 0], ["C", "18f", 0.0221, 0.3785, 0.0604], ["O", "18f", 0.0133, 0.8317, 0.151], ["O", "18f", 0.0377, 0.2702, 0.7613], ["O", "18f", 0.058, 0.4903, 0.2641], ["O", "18f", 0.0541, 0.856, 0.3193]], "relaxed_in": "r²SCAN+rVV10", "starting_structure": "a measured one from the Crystallography Open Database"}, "ground_state": {"method": "r²SCAN+rVV10", "program": "dft", "energy_above_hull_meV_per_atom": 65, "magnetic_order": "ferromagnetic", "kind_of_order_is_decided_in_this_method": false}, "notes_on_the_results": {"notes": ["They are fitted to E = −Σ J e·e over pairs of unit vectors, so a positive J favours parallel spins. There are 3 couplings, out to 8.8 Å, which take in those of longer bonds. Of the couplings, 1 is too small to tell from none, and taken as none. The fit misses the energies by 0.00 meV per spin, where those energies span 0.02 meV per spin. The spins are Gd 7.0 μB, by the orders' net moments.", "No coupling reaches 0.01 meV, so its spins are as good as free, and there are no values.", "The remaining notes are on the crystal's structure and ground state.", "The magnetic order is undecided, since the lowest states are too close to rank with confidence.", "The gap depends on the order: in r²SCAN+rVV10 and on the same k-points, another state, with opposed spins and no net moment, has a gap that is 0.06 eV wider."]}, "run_times": {"this_property": ["r²SCAN+rVV10 single point, 10 runs (spin-polarised): from 19 s (53 atoms, 3×3×3 k-mesh) to 2.2 min (106 atoms, 15 k-points) on 16 vCPUs, summing to 8.2 min."]}}